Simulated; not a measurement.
{"series": "SiH2CH2CHCH2* → SiHCH2CHCH2* + H*, on the clean faces of conductors", "what_changes": "the face", "about": "These values are gathered from the members' own records, and the series may have further members that aren't given here. A pair of members is compared in the methods that have both. The methods disagree on it if two put it in opposite orders, each by more than any stated margin, and it's otherwise too close to tell if one is within that margin. Signs are counted likewise. A percentage is null where the mean size is within the margin. Agreement between methods doesn't show that they're right.", "quantities": [{"quantity": "the reaction's energy, in eV", "methods_and_checks": ["Plane-wave PAW DFT. rev-vdW-DF2 made the structures and vibrations, from starts that learned potentials proposed, and r²SCAN+rVV10, optB88-vdW and RPBE are single points on those structures. optB88-vdW is close kin to rev-vdW-DF2, so their agreement shows little, and RPBE has no dispersion, so it binds large fragments too weakly. A star marks what is adsorbed. Each fragment is alone in its cell on a clean face, where a film that grows is crowded and rough. Energies are electronic, with no zero-point energy unless they say so. Against 9 binding energies of H, O and small molecules on Ru, Rh and Ir, derived from measurements, the mean absolute error was 0.33 eV (29% of the mean size) in rev-vdW-DF2, 0.49 (43%) in r²SCAN+rVV10, 0.33 (29%) in optB88-vdW and 0.29 (25%) in RPBE. In rev-vdW-DF2, all of them were too strong. RPBE's error is mostly that of NH₃ and two alkanes, which it binds too weakly or not at all. In rev-vdW-DF2, 7 differences between them of over 0.2 eV (0.61 on average) were 25% off, and 100% had the right sign. So rev-vdW-DF2 missed our pass mark (0.2 eV and 25%, with differences under 50% off and 85% right in sign). Trends between faces are barely tested. No measured case had a halogen, a precursor or a large ligand, or was on Mo or a compound."], "members": [{"member": "CoSi(100)", "rev-vdW-DF2": 0.25, "r²SCAN+rVV10": 0.29, "optB88-vdW": 0.28, "RPBE": 0.24}, {"member": "CoSi₂(110)", "note": "SiHCH2CHCH2* moves an atom of the slab by 0.8 Å, so it doesn't simply lie on the face as that was cut.", "rev-vdW-DF2": 0.03, "r²SCAN+rVV10": -0.01, "optB88-vdW": 0.04, "RPBE": 0.0}, {"member": "CoSi₂(111)", "rev-vdW-DF2": -0.22, "r²SCAN+rVV10": -0.3, "optB88-vdW": -0.21, "RPBE": -0.25}, {"member": "IrSi(011)", "rev-vdW-DF2": -0.2, "r²SCAN+rVV10": -0.31, "optB88-vdW": -0.12, "RPBE": -0.14}, {"member": "MnP-type RhSi(011)", "rev-vdW-DF2": -0.19, "r²SCAN+rVV10": -0.2, "optB88-vdW": -0.26, "RPBE": -0.34}, {"member": "NiSi(010)", "rev-vdW-DF2": -0.18, "r²SCAN+rVV10": -0.28, "optB88-vdW": -0.22, "RPBE": -0.21}, {"member": "NiSi(111)", "note": "SiHCH2CHCH2* moves an atom of the slab by 1.12 Å, so it doesn't simply lie on the face as that was cut.", "rev-vdW-DF2": -0.59, "r²SCAN+rVV10": -0.76, "optB88-vdW": -0.53, "RPBE": -0.64}, {"member": "NiSi₂(111)", "rev-vdW-DF2": -0.21, "r²SCAN+rVV10": -0.31, "optB88-vdW": -0.12, "RPBE": -0.18}, {"member": "PtSi(011)", "rev-vdW-DF2": -0.5, "r²SCAN+rVV10": -0.66, "optB88-vdW": -0.46, "RPBE": -0.52}, {"member": "δ-Ni₂Si(100)", "rev-vdW-DF2": 0.41, "r²SCAN+rVV10": 0.47, "optB88-vdW": 0.43, "RPBE": 0.38}], "agreement": {"margin": 0.05, "all methods but RPBE": {"on_each_member's_sign": {"agree": 9, "disagree": 0, "too_close_to_tell": 1}, "on_each_pair's_order": {"agree": 35, "disagree": 2, "too_close_to_tell": 8}}, "all methods": {"on_each_member's_sign": {"agree": 9, "disagree": 0, "too_close_to_tell": 1}, "on_each_pair's_order": {"agree": 35, "disagree": 4, "too_close_to_tell": 6}}, "r²SCAN+rVV10 against rev-vdW-DF2": {"on_each_member's_sign": {"agree": 9, "disagree": 0, "too_close_to_tell": 1}, "on_each_pair's_order": {"agree": 35, "disagree": 0, "too_close_to_tell": 10}, "mean_difference": -0.067, "mean_absolute_difference_as_percent_of_the_mean_size": 31.3, "mean_absolute_difference_in_changes_between_members_as_percent_of_their_mean_size": 26.7}, "optB88-vdW against rev-vdW-DF2": {"on_each_member's_sign": {"agree": 9, "disagree": 0, "too_close_to_tell": 1}, "on_each_pair's_order": {"agree": 35, "disagree": 0, "too_close_to_tell": 10}, "mean_difference": 0.023, "mean_absolute_difference_as_percent_of_the_mean_size": 16.2, "mean_absolute_difference_in_changes_between_members_as_percent_of_their_mean_size": 16.9}, "RPBE against rev-vdW-DF2": {"on_each_member's_sign": {"agree": 9, "disagree": 0, "too_close_to_tell": 1}, "on_each_pair's_order": {"agree": 35, "disagree": 0, "too_close_to_tell": 10}, "mean_difference": -0.026, "mean_absolute_difference_as_percent_of_the_mean_size": 15.8, "mean_absolute_difference_in_changes_between_members_as_percent_of_their_mean_size": 16.5}}}, {"quantity": "the barrier, as the rise from the reactants to the highest of them, the top and the products, in eV", "methods_and_checks": ["Plane-wave PAW DFT. rev-vdW-DF2 made the structures and vibrations, from starts that learned potentials proposed, and r²SCAN+rVV10, optB88-vdW and RPBE are single points on those structures. optB88-vdW is close kin to rev-vdW-DF2, so their agreement shows little, and RPBE has no dispersion, so it binds large fragments too weakly. A star marks what is adsorbed. Each fragment is alone in its cell on a clean face, where a film that grows is crowded and rough. Energies are electronic, with no zero-point energy unless they say so. Against 15 barriers of small molecules on Ru, Rh, Ir and NiAl, derived from measurements (three are those of functionals that match molecular beams, one of them RPBE), the mean absolute error was 0.41 eV (46% of the mean size) in rev-vdW-DF2, 0.50 (55%) in r²SCAN+rVV10, 0.35 (39%) in optB88-vdW and 0.16 (18%) in RPBE. On average rev-vdW-DF2 put the 7 from the gas 0.56 eV (77%) too low, the 5 splittings on the surface 0.29 eV (31%) too low and the 3 recombinations 0.28 eV (22%) too high. In rev-vdW-DF2, 29 differences between them of over 0.2 eV (0.87 on average) were 58% off, and 86% had the right sign. So rev-vdW-DF2 missed our pass mark (0.2 eV and 25%, with differences under 50% off and 85% right in sign). RPBE met it. Trends between faces are barely tested. No measured case had a halogen, a precursor or a large ligand, or was on Mo or a silicide."], "members": [{"member": "CoSi(100)", "rev-vdW-DF2": 0.25, "r²SCAN+rVV10": 0.29, "optB88-vdW": 0.28, "RPBE": 0.24}, {"member": "CoSi₂(110)", "note": "SiHCH2CHCH2* moves an atom of the slab by 0.8 Å, so it doesn't simply lie on the face as that was cut.", "rev-vdW-DF2": 0.3, "r²SCAN+rVV10": 0.2, "optB88-vdW": 0.41, "RPBE": 0.4}, {"member": "CoSi₂(111)", "rev-vdW-DF2": 0.29, "r²SCAN+rVV10": 0.31, "optB88-vdW": 0.27, "RPBE": 0.27}, {"member": "IrSi(011)", "rev-vdW-DF2": 0.29, "r²SCAN+rVV10": 0.33, "optB88-vdW": 0.32, "RPBE": 0.3}, {"member": "MnP-type RhSi(011)", "note": "In DFT a rough band between a minimum of the reactants and one of the products showed no saddle above both, so the top is the highest minimum on it.", "rev-vdW-DF2": 0.42, "r²SCAN+rVV10": 0.47, "optB88-vdW": 0.45, "RPBE": 0.42}, {"member": "NiSi(010)", "rev-vdW-DF2": 0.24, "r²SCAN+rVV10": 0.25, "optB88-vdW": 0.27, "RPBE": 0.24}, {"member": "NiSi(111)", "note": "SiHCH2CHCH2* moves an atom of the slab by 1.12 Å, so it doesn't simply lie on the face as that was cut. ", "rev-vdW-DF2": 0.42, "r²SCAN+rVV10": 0.34, "optB88-vdW": 0.55, "RPBE": 0.47}, {"member": "NiSi₂(111)", "note": "The saddle's mode hardly changes the reacting Si–H distance, so it's mainly another motion, such as a turn, a slide or an approach to the slab.", "rev-vdW-DF2": 0.6, "r²SCAN+rVV10": 0.69, "optB88-vdW": 0.68, "RPBE": 0.66}, {"member": "PtSi(011)", "rev-vdW-DF2": 0.31, "r²SCAN+rVV10": 0.22, "optB88-vdW": 0.37, "RPBE": 0.26}, {"member": "δ-Ni₂Si(100)", "rev-vdW-DF2": 0.41, "r²SCAN+rVV10": 0.47, "optB88-vdW": 0.43, "RPBE": 0.41}], "agreement": {"margin": 0.05, "all methods but RPBE": {"on_each_member's_sign": {"agree": 10, "disagree": 0}, "on_each_pair's_order": {"agree": 22, "disagree": 7, "too_close_to_tell": 16}}, "all methods": {"on_each_member's_sign": {"agree": 10, "disagree": 0}, "on_each_pair's_order": {"agree": 22, "disagree": 7, "too_close_to_tell": 16}}, "r²SCAN+rVV10 against rev-vdW-DF2": {"on_each_member's_sign": {"agree": 10, "disagree": 0}, "on_each_pair's_order": {"agree": 24, "disagree": 1, "too_close_to_tell": 20}, "mean_difference": 0.004, "mean_absolute_difference_as_percent_of_the_mean_size": 16.4, "mean_absolute_difference_in_changes_between_members_as_percent_of_their_mean_size": 64.6}, "optB88-vdW against rev-vdW-DF2": {"on_each_member's_sign": {"agree": 10, "disagree": 0}, "on_each_pair's_order": {"agree": 28, "disagree": 0, "too_close_to_tell": 17}, "mean_difference": 0.05, "mean_absolute_difference_as_percent_of_the_mean_size": 15.3, "mean_absolute_difference_in_changes_between_members_as_percent_of_their_mean_size": 42.6}, "RPBE against rev-vdW-DF2": {"on_each_member's_sign": {"agree": 10, "disagree": 0}, "on_each_pair's_order": {"agree": 26, "disagree": 0, "too_close_to_tell": 19}, "mean_difference": 0.014, "mean_absolute_difference_as_percent_of_the_mean_size": 8.5, "mean_absolute_difference_in_changes_between_members_as_percent_of_their_mean_size": 41.1}}}]}